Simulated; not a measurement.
{"formula": "Ni3Sb", "space_group": "Fm-3m", "property": "phonon-limited electrical resistivity", "method": {"name": "An attempt at harmonic phonons and their coupling to the electrons by linear response in PBEsol, with spin–orbit coupling", "program": "dft", "known_error": "In our tests on 16 heavy metals it gave 0.6 to 1.3 times the measured resistivities, and typically 0.85 times."}, "notes": ["The second relaxation has no spin–orbit coupling.", "It's in PBEsol since we don't run r²SCAN's linear response with spin–orbit coupling.", "The remaining notes are on the crystal's structure and ground state.", "A real form can lie above another if it is made at high pressure or temperature. DFT can also misrank two forms, as r²SCAN puts rutile above anatase, and hcp Co above bcc."], "caution": "The crystal's structure or ground state is in some doubt; see the notes after the results.", "values": {"resistivity_300K_microohm_cm": null}, "structure": {"cell": {"a": 5.865}, "sites": [["Ni", "4a", 0, 0, 0], ["Ni", "8c", 0.25, 0.25, 0.25], ["Sb", "4b", 0.5, 0.5, 0.5]], "relaxed_in": "r²SCAN", "starting_structure": "a calculated one from the Materials Project"}, "ground_state": {"method": "r²SCAN", "program": "dft", "energy_above_hull_meV_per_atom": 68, "magnetic_order": "none"}, "notes_on_the_results": {"notes": ["No value is given. In PBEsol it has an imaginary harmonic phonon, of 7.7i meV at q = (0.67, 0.67, 0) in the reciprocal axes of the cell that is given. The crystal may distort, or be held by its atoms' own motion, or the functional may be wrong. In that phonon, Ni has 79% of the atoms' mean square displacement and Sb 21%. Of the mean square motion between Ni and its nearest neighbours (Ni and Sb), 1% is along the bonds and the rest across them. For the linear response, the crystal was first relaxed again in PBEsol, where its volume is 1.0% smaller.", "The remaining notes are on the crystal's structure and ground state.", "Another structure of this formula, one built by analogy with a form of Pt₃Sb, in space group I4/mmm, lies 48 meV per atom below the crystal.", "Another structure of this formula, a measured one (COD 1537947) in space group Pmmn, lies 40 meV per atom below the crystal."]}, "run_times": {"this_property": ["PBEsol single point (4 atoms, 6×6×6 k-mesh): 3 s on 4 vCPUs (AMD EPYC).", "PBEsol relaxation, 2 runs (4 atoms): 6 s (9×9×9 k-mesh, 7 steps) and 8 s (16×16×16 k-mesh, 4 steps) on 4 vCPUs (AMD EPYC).", "PBEsol+SOC DFPT electron–phonon coupling with its ground state, Boltzmann resistivity and Eliashberg equations, stopped early after an imaginary phonon (4 atoms, 9×9×9 k-mesh, 3×3×3 q-mesh): 58 s on 60 vCPUs (Intel Xeon).", "Together these used 59 vCPU-minutes."]}}